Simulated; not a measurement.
{"formula": "TlNdS2", "space_group": "R-3m", "property": "point defect", "of": {"defect": "Nd on Tl's site"}, "method": {"name": "HSE06 supercell at one k-point, with the atoms held where r²SCAN+rVV10 left them after a search in PBEsol, and corrected for its size, with the 4f electrons of Nd held in the core, as many as Nd³⁺ has", "program": "VASP 6.6.1, with our DFT code for the band gap and the permittivities, and pydefect 0.10.1 for the correction", "known_error": "This sort of defect wasn't checked systematically, but donors' levels deeper than 0.1 eV were 0.3 eV from measured ones on average, and anion vacancies' 0.5 eV; any level at which the 4f shell of Nd gains or loses an electron is missing, and so is any charge that needs one."}, "notes": ["Charges from +2 to 0 were calculated, in a supercell of 48 atoms whose images lie 11.4 Å apart. There, at one mean-value k-point, away from Γ, VASP relaxed nine defect structures with PBEsol, and then, with r²SCAN+rVV10, the best at each charge that the defect held. A relaxation stops, often at its first step in the second functional, once it is predicted to gain under 4 meV more in the first or 8 meV in the second, and that gain is counted. One that runs out of steps may have up to 50 meV left. The size correction (after Kumagai and Oba) uses a static permittivity of 20 to 27 by axis.", "Only the nearest neighbours are listed, so longer bonds may be left out.", "The remaining notes are on the crystal's structure and ground state.", "Nd is calculated as trivalent, with its 4f electrons held in the core, so their moment and levels are left out. Its PAW file is pslibrary's, regenerated with an added f projector that was set by agreement with VASP.", "The gap in r²SCAN+rVV10 is typically 20 to 30% too narrow, by our tests.", "The ground state's values with spin–orbit coupling are our DFT code's without it, plus the changes that VASP finds in r²SCAN, since our DFT code can't add it with our PAW files that hold 4f electrons in the core."], "caution": "Some of these results are doubtful; see the notes after them.", "structure": {"cell": {"a": 4.145, "c": 22.288}, "sites": [["Tl", "3a", 0, 0, 0], ["Nd", "3b", 0, 0, 0.5], ["S", "6c", 0, 0, 0.2358]], "relaxed_in": "r²SCAN+rVV10", "starting_structure": "a calculated one from the Materials Project"}, "values": {"host_band_gap_eV": 2.16, "stable_charges": [2, 1, 0], "further_charges_may_be_stable": true, "transition_levels": [{"charges": "+2/+1", "above_valence_band_eV": null, "below_conduction_band_eV": null}, {"charges": "+1/0", "above_valence_band_eV": null, "below_conduction_band_eV": null}]}, "ground_state": {"method": "r²SCAN+rVV10", "program": "our DFT code", "energy_above_hull_meV_per_atom": 0, "magnetic_order_without_4f_moments": "none"}, "notes_on_the_results": {"notes": ["VASP then ran HSE06 on two of the defect's structures and on the perfect cell, with the atoms held. Those are the states that were stable in r²SCAN or might become so, and the hybrid hasn't tested any other charge. The valence-band top is the perfect cell's highest level, moved by r²SCAN's step from its k-point to the true top, and the gap of 2.2 eV is HSE06's by our DFT code. These values leave out spin–orbit coupling, which hardly changes the ground state's gap. The 4f electrons of Nd are held in the core, so any band edge, level or trapping that they would bring is left out.", "A carrier is widely spread in the hybrid. In so small a cell its exchange with itself and the size correction then make its level too deep, so that isn't settled.", "As the Fermi level rises through the gap, the defect's charge goes from +2 to +1, then 0. (+2/+1) isn't settled, and came out 1.69 eV above the valence-band top and 0.46 eV below the conduction-band bottom. (+1/0) isn't settled: at a charge of 0, a further electron may well be held like the one before it, but this method can't show by how much. It isn't known whether the defect can turn negative.", "Counting from the valence-band top, the study from r²SCAN+rVV10's energies, in the same gap, has (+2/+1) shallow, about 0.093 eV from the conduction-band bottom by a hydrogen-like model; (+1/0) shallow, about 0.023 eV from the conduction-band bottom by a hydrogen-like model.", "At a charge of +2, it has 6 S at 2.95 Å, where Tl had 6 S at 3.23 Å. At a charge of +1, with one unpaired electron, it has 6 S at 2.92 to 2.97 Å, where Tl had 6 S at 3.23 Å.", "At a charge of +1 a carrier has a wide orbital, which in so small a cell gains up to 0.10 eV too much by exchange with itself, so it may be bound that much less."]}, "run_times": {"this_property": ["Our DFT code, r²SCAN single point, 2 runs (4 atoms): 5 s (100 k-points) and 6 s (392 k-points) on 4 vCPUs (AMD EPYC).", "Our DFT code, r²SCAN single point with band energies, 3 runs (4 atoms): from 6 s (100 k-points, bands at 42 k-points) to 8 s (100 k-points, bands at 68 k-points) on 4 vCPUs (AMD EPYC), summing to 20 s.", "Our DFT code, HSE06 single point with band energies, 2 runs (4 atoms, 100 k-points): 2.1 min (bands at 1 k-point) and 2.5 min (bands at 3 k-points) on 16 vCPUs (AMD EPYC).", "Our DFT code, r²SCAN DFPT Γ-point phonons, permittivity and Born charges with their ground state (4 atoms, 196 k-points, 256-point k-mesh for the field's response in a reduced basis, 1,920-point k-mesh for the sum of the electric susceptibility): 4.1 min on 4 vCPUs (AMD EPYC).", "pydefect, finite-size charge corrections, 9 runs: 2 to 3 s each on 4 vCPUs, summing to 20 s.", "Its runs, timed or not, include those on the perfect crystal, and the semilocal search for the defect's structures."]}}